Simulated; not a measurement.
{"what": "The passage of one Na atom through monolayer h-BN with a six-atom hole (one ring).", "series": ["Metals through monolayer h-BN with a six-atom hole (one ring) (the metal changes)", "Na through openings in monolayer h-BN (the opening changes)", "Na through sheets with a six-atom hole (one ring) (the sheet changes)"], "method": "Plane-wave PAW DFT in our DFT code, with a smooth cutoff about 510 eV, Gaussian smearing of 0.01 eV, a dipole correction and a search for lower electronic states at each minimum and top. Structures, and every value that names no other method, are from r²SCAN+rVV10 on Γ alone, at its own lattice constant. The values of HSE06+rVV10, rev-vdW-DF2, RPBE are single points at those structures, and not their own minima or saddles. HSE06's rVV10 has our DFT code's own fitted damping. RPBE has no dispersion. The periodic cell is neutral, with one guest, and the sheet free-standing, with no substrate, metal film or field. Energies are static, with no zero-point or thermal terms, and with collinear spin and no spin–orbit coupling.", "search": "The learned potential PET-MAD-S 1.6 proposed the structures: it dropped the atom on up to ten spots of each face (or of one, where they're alike) and put it at 16 random places in the sheet, all within 3.5 Å of the defect's middle. The minima and tops given here were then relaxed in r²SCAN+rVV10, with every atom free and the cell fixed, the tops by a climbing elastic band. The atom was also dropped into the widest channel in r²SCAN+rVV10 itself. The path is the lowest over all those hops, which may be joined through copies by symmetry. Hops that looked far lower than the highest weren't climbed. No path was tried on which the atom stays behind in place of one of the sheet's, so a lower route may exist.", "lab_check": "The barriers are unchecked, as we found no measured one for a metal's passage through a known opening. Against related measurements, mostly on supported sheets or bulk crystals, r²SCAN+rVV10 missed two of our marks. Taking a top under the free atom's energy plus 0.3 eV as passable, it gave 4 of 5 reported outcomes (3 of them inferred with DFT's help), but not the only one that was blocked, Au at bilayer silica. For K on graphene it gave a binding 46% (0.46 eV) stronger, and a height just over 7% lower, than those on graphite, against marks of 25% and 7%. It met our marks on 6 bond lengths in graphene's holes (1.2% off on average; 4 are EXAFS fits of N-doped carbon powders) and on adatoms' sites and magnetism (5 of 6 right, but not Co's site).", "known_errors": "The search can miss a lower path or minimum. A second one, with other random starts and twice the effort, moved 5 of 58 random cases' barriers by over 0.1 eV: one down by 0.4 eV (53%), and four up by 8 to 14%. Another learned potential led DFT to a barrier over 0.1 eV lower in 2 of 27 (by 4 to 5%), and to such a deeper minimum in 1 of 28 (by 7% of its binding). Cells about twice as large moved 10 barriers by 0.05 eV on average (1.5% of their mean, but 45% of the smallest), and their binding energies by up to 7%, though the cases that depend most on the k-mesh weren't among them. In 4 cases VASP, on the same structures, differed by up to 0.02 eV in the barrier (at most 8%) and up to 0.13 eV in the binding energy (29% of that one).", "definitions": "A minimum counts if the guest has pulled none of the sheet's atoms from its place and lies within 4.3 Å of the defect's axis, or else only where no other was found. A landing is the lowest such one that an atom dropped from that side relaxed into, which can lie within the sheet, or at which the proposed paths stopped at over 0.5 Å from the middle on that side, if the way from there has the same top. A barrier is the path's top over that landing, so it leaves out the energy to get away again afterwards. The binding energy is the free atom's and the empty sheet's, less that of the deepest minimum that counts, which needn't lie on the path. A height is over the sheet's middle plane, as that lies about the atom. The solid metal is bcc Na.", "empty_sheet": {"cell": "B33N33", "unstrained_lattice_constant_A": 2.499, "faces_are_alike": true, "widest_straight_channel_radius_to_the_nuclei_A": 2.84, "buckling_A": 0.01, "cell_moment_muB": {"r²SCAN+rVV10": 0.0, "HSE06+rVV10": 0.0, "rev-vdW-DF2": 0.0, "RPBE": 0.0}, "highest_filled_and_lowest_empty_level_from_the_upper_vacuum_eV": {"r²SCAN+rVV10": [-5.41, -2.42], "HSE06+rVV10": [-6.14, -2.23]}, "about": "This is the lowest form that was found from starts near the plain cut. One whose atoms have hopped to other sites could be lower.", "largest_move_as_the_opening_relaxed_A": 0.33}, "free_atom_moment_muB": {"r²SCAN+rVV10": 1.0, "HSE06+rVV10": 1.0, "rev-vdW-DF2": 1.0, "RPBE": 1.0}, "outcome": "From above the atom relaxes as far as it does from below, so no barrier was found on the way in. What holds it back is the depth of its minimum. In r²SCAN+rVV10 the opening holds the atom 3.1 eV more tightly than the perfect sheet does, so getting away costs more than passing.", "energies": {"barrier_from_above_eV": {"r²SCAN+rVV10": 0.0}, "binding_energy_eV": {"r²SCAN+rVV10": 3.28, "HSE06+rVV10": 3.14, "rev-vdW-DF2": 2.99, "RPBE": 2.81}, "deepest_minimum_over_the_solid_metal_eV": {"r²SCAN+rVV10": -2.15}, "deepest_minimum_over_an_adatom_on_the_perfect_sheet_eV": {"r²SCAN+rVV10": -3.14, "HSE06+rVV10": -3.01, "rev-vdW-DF2": -2.83, "RPBE": -2.83}}, "agreement": {"binding_energy": "The 4 functionals span 0.47 eV (14% of r²SCAN+rVV10's value), and agree on the sign."}, "landing_from_above": {"height_A": 0.0, "nearest_neighbours_A": {"B": [2.61], "N": [2.65, 2.65]}, "guest_hirshfeld_moment_muB": 0.1, "guest_bader_charge_e": 0.87, "largest_move_of_a_sheet_atom_A": 0.24, "cell_moment_muB": {"r²SCAN+rVV10": 1.0, "HSE06+rVV10": 1.0, "rev-vdW-DF2": 1.0, "RPBE": 1.0}, "highest_filled_and_lowest_empty_level_from_the_upper_vacuum_eV": {"r²SCAN+rVV10": [-4.19, -2.77], "HSE06+rVV10": [-4.72, -2.59]}}, "structures": {"about": "Cartesian positions in Å, from r²SCAN+rVV10, of the guest and of 24 of the sheet's atoms about its way.", "cell": [[14.996, 0.0, 0.0], [-7.498, 12.987, 0.0], [0.0, 0.0, 14.0]], "empty": ["B -1.15 3.59 0.00", "N 0.00 2.84 0.00", "B 2.54 -2.80 0.00", "N 3.76 -3.61 0.00", "N 2.46 -1.42 0.00", "B 2.79 1.61 0.00", "N 3.77 0.70 0.00", "B 1.15 3.59 0.00", "N 2.49 2.91 0.01", "B 3.69 -0.80 0.00", "N 5.00 -1.45 0.00", "N -3.76 -3.61 0.00", "N -5.00 -1.45 0.00", "N -3.77 0.70 0.00", "B -1.27 -5.08 0.00", "B -2.54 -2.80 0.00", "N -1.28 -3.61 0.00", "B -3.69 -0.80 0.00", "N -2.46 -1.42 0.00", "B -2.79 1.61 0.00", "N -2.49 2.91 -0.01", "B 1.27 -5.08 0.00", "B 0.00 -3.22 0.00", "N 1.28 -3.61 0.00"], "landing_from_above": ["Na 0.00 -0.37 0.01", "B -1.16 3.58 0.00", "N 0.00 2.81 0.00", "B 2.48 -2.82 0.02", "N 3.74 -3.60 0.01", "N 2.44 -1.41 0.02", "B 2.83 1.62 0.00", "N 3.78 0.69 0.01", "B 1.16 3.58 0.00", "N 2.49 2.91 0.00", "B 3.69 -0.81 0.01", "N 5.00 -1.46 0.01", "N -3.74 -3.60 0.00", "N -5.00 -1.46 -0.01", "N -3.78 0.69 -0.02", "B -1.25 -5.06 0.01", "B -2.48 -2.82 0.00", "N -1.25 -3.63 0.01", "B -3.69 -0.81 -0.01", "N -2.44 -1.41 -0.01", "B -2.83 1.62 -0.01", "N -2.49 2.91 -0.01", "B 1.25 -5.06 0.02", "B 0.00 -2.98 0.02", "N 1.25 -3.63 0.02"]}, "run_times": ["relaxation with r²SCAN+rVV10 in our DFT code (2 atoms): 4 s on 8 vCPUs (AMD EPYC).", "starting structures, relaxed by the learned potential PET-MAD-S 1.6 (66 atoms): 75 s on 4 vCPUs (AMD EPYC).", "r²SCAN+rVV10 relaxations in our DFT code, with searches for lower electronic states, 22 runs (66 to 67 atoms): 25 to 167 s each on 16 vCPUs (AMD EPYC, Intel Xeon, Intel Xeon 6975P-C).", "a search for resting places and paths, by the learned potential PET-MAD-S 1.6 (67 atoms): 100 s on 8 vCPUs (Intel Xeon).", "single points in our DFT code, with searches for lower electronic states, by r²SCAN+rVV10, rev-vdW-DF2, RPBE, 3 runs (1 to 67 atoms): 45 to 121 s each on 16 vCPUs (AMD EPYC, Intel Xeon).", "HSE06+rVV10 single point in our DFT code, started from r²SCAN+rVV10's, with searches for lower electronic states (67 atoms): 25 s on one H100.", "HSE06+rVV10 single point in our DFT code, started from r²SCAN+rVV10's, with searches for lower electronic states, 2 runs (1 to 66 atoms): 15 to 21 s each on one H200.", "r²SCAN+rVV10 relaxation of the solid metal in our DFT code (1 atoms): 18 s on 8 vCPUs (AMD EPYC)."]}